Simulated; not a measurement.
{"formula": "KSbO2", "space_group": "C2/c", "property": "spin–orbit splittings at the band edges", "method": {"name": "r²SCAN with spin–orbit coupling", "program": "dft", "known_error": "In our tests on 11 semiconductors with no atom heavier than tellurium, r²SCAN's split-off energies were typically 5% under the measured ones (in Carrier and Wei, arXiv:cond-mat/0403409), while its gaps are usually too narrow, and its spin splittings have had only one test against measurement (Sakano et al., arXiv:1205.3005)."}, "notes": ["The bands, and so the gap, were made self-consistent with spin–orbit coupling, with no atom moved.", "The crystal has an inversion, which with time reversal keeps every level twofold, so no band's spins are split.", "Coordinates of k are in the reciprocal axes of the conventional cell.", "The remaining notes are on the crystal's structure and ground state.", "The gap in r²SCAN is typically 20 to 30% too narrow, by our tests."], "caution": "The crystal's structure or ground state is in some doubt; see the notes after the results.", "structure": {"cell": {"a": 7.879, "b": 8.325, "c": 5.598, "beta": 124.81}, "sites": [["K", "4e", 0, 0.1345, 0.25], ["Sb", "4e", 0, 0.5978, 0.25], ["O", "8f", 0.1811, 0.4488, 0.219]], "relaxed_in": "r²SCAN", "starting_structure": "a calculated one from the Materials Project"}, "values": {"r²SCAN_gap_without_the_coupling_eV": 2.3, "r²SCAN_gap_with_the_coupling_eV": 2.29, "valence_top_at": "near k = (0.01, 0.81, 0)", "conduction_bottom_at": "zone-boundary point k = (0, 1, 0)", "valence_spin_splitting_meV": 0, "valence_spin_splitting_coefficient_α_eV_Å": 0, "conduction_spin_splitting_meV": 0, "conduction_spin_splitting_coefficient_α_eV_Å": 0}, "ground_state": {"method": "r²SCAN", "program": "dft", "energy_above_hull_meV_per_atom": 0, "magnetic_order": "none"}, "notes_on_the_results": {"notes": ["Without the coupling, neither edge is a threefold level that lies clear of the other bands, so no split-off energy is given.", "The remaining notes are on the crystal's structure and ground state.", "Learned potentials relaxed some other structures of this formula and put them higher, and DFT didn't calculate them, so one may still be lower."]}, "run_times": {"this_property": ["r²SCAN+SOC single point with band energies (8 atoms, 60 k-points, with a search for the band edges over many further k-points): 6 s on 16 vCPUs (AMD EPYC)."]}}